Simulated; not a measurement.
{"formula": "ScPdAg2", "space_group": "F-43m", "property": "relaxed structure and formation energy", "method": {"name": "r²SCAN", "program": "dft", "known_error": "On alloys and other crystals with few anions or none in our tests, it missed measured formation enthalpies by 0.05 eV per atom and volumes by 1.5% on average. Its competing phases and elements may have used any of our builds. Put on one zero, their energies agreed within 0.13 meV per atom in nine of ten, but about one magnetic run in fifty ended in another state."}, "notes": ["A learned potential took the relaxation's first steps, and DFT finished it. No distortion of lower symmetry was looked for, except any that an order of spins or orbitals brings, so the crystal may be unstable against one.", "The hull is built from a list of measured and predicted phases of these elements, in the same method. Most of those were relaxed by a learned potential and then loosely by DFT, which in a few left the potential's cell as it was.", "In our tests the cohesive energies of 22 transition metals missed by 0.4 eV per atom on average, and a compound carries its elements' errors in proportion.", "The states at the Fermi level are averaged over about 0.1 eV.", "A label such as Ag1 counts that element's sites, in the structure's order.", "The formation energy is relative to hcp Sc (ferromagnetic in r²SCAN, unlike the real metal; the moments lower that metal by about 40 meV per Sc atom), fcc Pd (ferromagnetic in r²SCAN, unlike the real metal; the moments lower that metal by about 10 meV per Pd atom) and fcc Ag.", "Our list of phases has no other structure of this formula, so none was compared."], "structure": {"cell": {"a": 6.538}, "sites": [["Sc", "4a", 0, 0, 0], ["Pd", "4c", 0.25, 0.25, 0.25], ["Ag", "4b", 0.5, 0.5, 0.5], ["Ag", "4d", 0.75, 0.75, 0.75]], "relaxed_in": "r²SCAN", "before_relaxation": {"source": "a calculated one from the Open Quantum Materials Database", "space_group": "F-43m", "cell": {"a": 6.544}, "sites": [["Sc", "4a", 0, 0, 0], ["Pd", "4c", 0.25, 0.25, 0.25], ["Ag", "4b", 0.5, 0.5, 0.5], ["Ag", "4d", 0.75, 0.75, 0.75]]}}, "values": {"formation_energy_eV_per_atom": -0.384, "energy_above_hull_meV_per_atom": 80, "cohesive_energy_eV_per_atom": 3.85, "band_gap_eV": 0.0, "states_at_fermi_level_per_eV_per_atom": 0.49, "unenhanced_sommerfeld_coefficient_mJ_per_K2_per_mol_of_atoms": 1.15, "density_g_per_cm3": 8.73, "volume_Å3_per_atom": 17.47, "magnetic_order": "none", "dimensions_of_bonding": 3, "is_polar": false, "nearest_neighbours_Å": {"Pd–Ag": 2.83, "Sc–Ag": 2.83, "Sc–Pd": 2.83}, "neighbours": {"Sc": "4 Pd at 2.83 Å and 10 Ag (4 at 2.83 and 6 at 3.27 Å)", "Pd": "10 Ag (4 at 2.83 and 6 at 3.27 Å) and 4 Sc at 2.83 Å", "Ag1": "4 Pd at 2.83 Å, 4 Ag at 2.83 Å and 6 Sc at 3.27 Å", "Ag2": "4 Sc at 2.83 Å, 4 Ag at 2.83 Å and 6 Pd at 3.27 Å"}, "lowest_mixture_of_other_formulas": [{"formula": "ScAg4", "space_group": "I4/m", "share_of_atoms": 0.586, "formation_energy_eV_per_atom": -0.187, "structure_is_from": "the Materials Project"}, {"formula": "Sc2Pd5Ag", "space_group": "Pbam", "share_of_atoms": 0.25, "formation_energy_eV_per_atom": -0.818, "structure_is_from": "Alexandria"}, {"formula": "Sc3Pd4", "space_group": "R-3", "share_of_atoms": 0.164, "formation_energy_eV_per_atom": -0.918, "structure_is_by_analogy": true}], "energy_above_that_mixture_meV_per_atom": 80}, "notes_on_the_results": {"notes": ["No lower state came from starting with parallel or opposed spins."]}, "run_times": {"relaxation_and_ground_state": ["The learned potential PET-MAD, first guess at the structure, which DFT may not use (4 atoms): 14 s on 4 vCPUs (Intel Xeon).", "r²SCAN single point, 7 runs: from 5 s (4 atoms, 5×5×5 k-mesh, spin-polarised) to 30 s (8 atoms, 256 k-points, spin-polarised, light settings) on 4 vCPUs (Intel Xeon), summing to 96 s.", "r²SCAN relaxation, 2 runs (4 atoms, 4 steps): 7 s (8×8×8 k-mesh) and 18 s (15×15×15 k-mesh) on 4 vCPUs (Intel Xeon).", "r²SCAN single point with band energies (4 atoms, 9×9×9 k-mesh, bands at 108 k-points): 7 s on 4 vCPUs (Intel Xeon).", "Together these used 9.5 vCPU-minutes."]}}